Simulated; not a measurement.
{"property": "capture of carriers at a defect's level", "host": "zinc-blende CdTe", "formula": "CdTe", "space_group": "F-43m", "defect": "Cd on a site of Te", "symbol": "Cd_Te", "level": "(+1/0)", "series": ["Capture at the levels of Cd_Te in zinc-blende CdTe", "Capture at the (+1/0) level of Cd_Te in zinc-blende CdTe, alone and with a neighbouring defect", "Capture at the (+1/0) level of defects on a site of Te in zinc-blende CdTe", "Capture at the (+1/0) level of Cd on an anion's site, in several hosts"], "method": "Every value is calculated by DFT, and not measured, in our plane-wave PAW DFT code. Each is under its method's name: the screened hybrid HSE06; DD-r²SCAN, which is r²SCAN with a share of 1/ε∞ = 0.133 of unscreened exact exchange; the middle-range hybrid HISS; or plain r²SCAN, whose gap is too narrow. The cell has 216 sites, on r²SCAN's lattice, with one mean-value k-point and smooth cutoffs centred on 330 eV (HSE06 and HISS) and 540 eV (DD-r²SCAN and r²SCAN). The defect's runs and the band edges take large frozen cores for Cd and Te. Each charge's start came from a search of many sites, shapes and spins in r²SCAN and HSE06. HSE06 relaxed those starts. To find two states that a downhill path joins, one charge's structure is then given the other charge and relaxed. Each method relaxed both states at those spins, and followed each along the line through the minima, with closed shells kept unpolarised. Lower electronic states were searched for at both minima's structures, and not at the other points. The points take a looser SCF tolerance than the default, which moved a test's energy by under 0.2 meV. Where the carrier leaves its orbital on the defect, the difference of the two curves is extended as a straight line. Levels have Kumagai and Oba's correction (Phys. Rev. B 89, 195205), and count from that method's own band edges. The ions beyond the cell are added, as a second vibration that a point charge displaces, to the relaxation energies, Huang–Rhys factors, light, barriers and cross-sections. Cross-sections follow Alkauskas, Yan and Van de Walle (Phys. Rev. B 90, 075202), on each method's anharmonic curves. All take HSE06's electron–phonon coupling with the bands within 26 meV of the edge, uncorrected for the cell's charge, and a point charge's Sommerfeld factor at HSE06's harmonic mean mass. That analysis is by our own code. There is no spin–orbit coupling, dispersion term, vibrational entropy or narrowing of the gap by vibrations.", "lab_check": {"result": "This kind missed most of the marks that were set before it was compared with measurements. Only its levels passed. The figures are HSE06's, mostly for Si, Ge and GaN, and no gate oxide or silicon nitride was checked.", "levels": "Passed in HSE06 and DD-r²SCAN, and missed in the other two. 55 of 57 were found, and missed by 0.13 eV on average (10% of the gap), and by up to 0.67. DD-r²SCAN's missed by 0.13, HISS's by 0.18 and r²SCAN's by 0.28. Differences within a host missed by 0.14 eV, which is 90% of their mean size, though those over 0.2 eV had the right sign in 93% of pairs. The only three in oxides (Ga₂O₃ and ZnO) were all about 0.4 eV too shallow (34 to 71% of their depth). HSE06's gaps of GaN and AlN are 8% too narrow, and the other hybrids' 5 to 16% too wide. Oxides' gaps may be further off.", "relaxation_energies": "Missed. 20 were too large by 0.17 eV on average (53% of the measured mean), as an offset and not a factor, and the other hybrids' were larger still. In GaN about 0.07 eV of that comes from how the measured ones are defined. Changes within a host were good to 28%, and those over 0.1 eV had the right sign in 96% of pairs. Ten phonon energies were 37% too low, largely as they leave out the ions beyond the cell.", "light": "Missed. All 16 energies were too low, by 0.45 eV on average (17%; DD-r²SCAN's missed by 12% and HISS's by 11%) and by up to 1.3 in ZnO, though changes over 0.2 eV within a host all had the right sign. Ten widths in GaN were within 11% on average, but their order was unreliable.", "cross_sections": "Missed badly. 30 of 44 got a value. The 16 that release under three times their relaxation energy were off by a median factor of 10, and by up to 10⁵. The other 14 were off by a median factor of about 6,000, and by up to 10¹⁰ or more, nearly all too low, as were all 7 at attractive centres.", "barriers": "Missed. The cross-sections' own had a value for only 11, which missed by 0.02 eV on average, or as much as their size. Of the 16 classical barriers on the curves, 8 were under 0.1 eV, and the rest were 0.12 to 2.3 eV. So a high barrier or a small cross-section here doesn't show that the real capture is slow."}, "known_error": "A random sample, of 69 levels of 25 defects, was repeated in HSE06 in a cell about twice as large, at one k-point. In gaps over 2 eV the levels moved by 0.3% of the gap on average, the relaxation energies by 1.5% of their mean and the barriers by 5% of theirs. In narrower gaps those were 1.3%, 7% and 27%, the last mostly in a few cases. Cross-sections typically moved under twofold, but at worst by over 10⁵ (in Ge). By the later, fuller set of those repeats, about one in nine distances between the minima, and one in seven Huang–Rhys factors, moved by 10% or more. Searching 26 crossings in all coordinates changed their barriers by about 20% of their mean, and lowered 5 by over 0.1 eV. In a small cell, VASP's HSE06 repeated 172 sums of the two relaxation energies to 0.3% of their mean in the wider gaps, and to 0.5% in the narrower. In one more it ended in another electronic state, and was 55% higher. A barrier that rests on an extended curve is rough. Searching 47 defects again, with three times the random moves, found a state that was over 0.1 eV lower at 5 of their 154 stable charges (3%), all in oxides.", "definitions": "Q is the mass-weighted distance along the straight line from the higher charge's minimum (x = 0) to the lower's (x = 1). A charge's relaxation energy is its energy at the other's structure above its own minimum. Its phonon energy is from the cell's curvature along Q about that minimum, and its Huang–Rhys factor counts the phonons in its relaxation. A barrier on the curves is the least classical energy at which the two states meet, with the carrier at its band's edge. Tunnelling or a crossing off the line can make a real activation energy far lower, and a repulsive centre's field adds to it. Marcus's is (released − λ)²/4λ, for the mean relaxation energy λ, where the two are within twofold. A capture is inverted if it releases more than the final charge's relaxation energy. Light's energies are vertical ones, between the level and that band's edge. They're given where they lie in the gap and both charges keep the carrier on the defect, and don't show that it glows. A width is at half height, for a Gaussian. It takes one vibration along the line for all those in the cell, and so is narrower than they would give wherever soft and stiff ones both take part. A cross-section is for direct capture by many phonons alone, into one final structure, and is the coefficient over √(3kT/m), with the density-of-states mass. It leaves out capture through excited or hydrogen-like states, other vibrations, Auger capture and light, so a real one can be far larger. The carrier is taken to be in its band, though many oxides trap holes by themselves. A host's atom between the sites, with an empty site beside it, has sometimes just swung aside by about 1 Å, with its bonds whole. A small v is a vacancy.", "notes_with_values_in_HSE06_unless_they_name_another_method": ["Some of these results are doubtful; see the notes after them."], "band_gap_eV": {"HSE06": 1.51, "DD-r²SCAN": 1.8, "HISS": 1.85, "r²SCAN": 1.17}, "level_above_valence_band_eV": {"HSE06": 1.16, "DD-r²SCAN": 1.22, "HISS": 1.42, "r²SCAN": 0.74}, "distance_between_the_minima_u½Å": {"HSE06": 22.77, "DD-r²SCAN": 22.97, "HISS": 22.57, "r²SCAN": 22.58}, "longest_move_of_an_atom_Å": {"HSE06": 1.21, "DD-r²SCAN": 1.16, "HISS": 1.26, "r²SCAN": 1.2}, "part_of_each_relaxation_energy_from_ions_beyond_the_cell_eV": 0.04, "states": [{"charge": 1, "net_spin_μB": 1, "structure_in_HSE06": "One Cd lies 0.33 Å from a 4-fold site of Te, with 3 Cd at 2.82 to 3.57 Å.", "relaxation_energy_eV": {"HSE06": 0.72, "DD-r²SCAN": 0.74, "HISS": 0.87, "r²SCAN": 0.55}, "phonon_energy_meV": {"HSE06": 6, "DD-r²SCAN": 6, "HISS": 6, "r²SCAN": 5}, "Huang_Rhys_factor": {"HSE06": 120.0, "DD-r²SCAN": 130.0, "HISS": 130.0, "r²SCAN": 100.0}}, {"charge": 0, "net_spin_μB": 0, "structure_in_HSE06": "One Cd lies 0.36 Å from a 4-fold site of Te, with 4 Cd at 2.88 to 2.94 Å. One Cd lies between the sites, with 3 Te at 2.83 to 3.62 Å and 2 Cd at 2.88 to 2.99 Å. A 4-fold site of Cd is empty, 3.09 Å from the Cd and 1.20 Å from the Cd. Those two atoms are 2.88 Å apart.", "relaxation_energy_eV": {"HSE06": 0.69, "DD-r²SCAN": 0.73, "HISS": 0.64, "r²SCAN": 0.75}, "phonon_energy_meV": {"HSE06": 10, "DD-r²SCAN": 10, "HISS": 10, "r²SCAN": 9}, "Huang_Rhys_factor": {"HSE06": 67.0, "DD-r²SCAN": 73.0, "HISS": 62.0, "r²SCAN": 78.0}}], "electron_capture": {"reaction": "Cd_Te(+1) + e⁻ → Cd_Te(0)", "centre": "attractive", "energy_released_eV": {"HSE06": 0.35, "DD-r²SCAN": 0.58, "HISS": 0.42, "r²SCAN": 0.43}, "barrier_on_the_curves_eV": {"HSE06": 0.18, "DD-r²SCAN": 0.05, "HISS": 0.1, "r²SCAN": 0.13}, "Marcus's_barrier_eV": {"HSE06": 0.04, "DD-r²SCAN": 0.01, "HISS": 0.04, "r²SCAN": 0.02}, "absorbed_light_that_frees_the_carrier_eV": {"HSE06": 1.08, "DD-r²SCAN": 1.32, "HISS": 1.3, "r²SCAN": 0.98}, "doubts_on_the_cross_section": "The coupling along the line is very weak, as it is where symmetry forbids it, so other vibrations, or a band just past the edge, may carry the capture. With the coupling at Cd_Te(+1) instead, HSE06 gives 9.4e-19 cm². An attractive centre often captures much faster through its hydrogen-like states.", "direct_multiphonon_cross_section_at_300_K_cm²": {"HSE06": 5.9e-20, "DD-r²SCAN": 1.6e-17, "HISS": 1.8e-18, "r²SCAN": 2.7e-19}, "its_range_among_the_hybrids_in_decades": 2.4, "in_HSE06": {"coupling_eV_per_u½Å": 0.0001, "coupling_taken_at": "Cd_Te(0)", "Sommerfeld_factor_at_300_K": 4.8, "coefficient_at_300_K_cm³_per_s": 2.2e-12, "cross_section_cm²": {"150 K": 2e-22, "450 K": 3.1e-19}, "its_activation_energy_near_300_K_eV": 0.14}}, "hole_capture": {"reaction": "Cd_Te(0) + h⁺ → Cd_Te(+1)", "centre": "neutral", "energy_released_eV": {"HSE06": 1.16, "DD-r²SCAN": 1.22, "HISS": 1.42, "r²SCAN": 0.74}, "barrier_rests_on_an_extended_curve_in": "r²SCAN", "barrier_on_the_curves_eV": {"HSE06": 0.4, "DD-r²SCAN": 0.5, "HISS": 0.6, "r²SCAN": 0.07}, "Marcus's_barrier_eV": {"HSE06": 0.07, "DD-r²SCAN": 0.08, "HISS": 0.15, "r²SCAN": 0.0}, "emitted_light_eV": {"HSE06": 0.44, "DD-r²SCAN": 0.48, "HISS": 0.55, "r²SCAN": 0.2}, "its_width_at_0_K_eV": {"HSE06": 0.11, "DD-r²SCAN": 0.11, "HISS": 0.11, "r²SCAN": 0.1}, "direct_multiphonon_cross_section_at_300_K_cm²": {"HSE06": 1.4e-19, "DD-r²SCAN": 1.1e-20, "HISS": 5.6e-22, "r²SCAN": 2.7e-15}, "its_range_among_the_hybrids_in_decades": 2.4, "in_HSE06": {"coupling_eV_per_u½Å": 0.0016, "coupling_taken_at": "Cd_Te(+1)", "Sommerfeld_factor_at_300_K": 1.0, "coefficient_at_300_K_cm³_per_s": 1.9e-12, "cross_section_cm²": {"150 K": 6.1e-22, "450 K": 2.5e-18}, "its_activation_energy_near_300_K_eV": 0.2}}, "agreement_between_methods": {"the_level_lies": {"in the gap's upper half": "HSE06, DD-r²SCAN, HISS and r²SCAN"}, "the_lower_barrier_on_the_curves_is": {"the electron's": "HSE06, DD-r²SCAN and HISS", "the hole's": "r²SCAN"}, "the_electron's_capture_is": {"not inverted": "HSE06, DD-r²SCAN, HISS and r²SCAN"}, "the_hole's_capture_is": {"inverted": "HSE06, DD-r²SCAN, HISS and r²SCAN"}, "range_of_λ_among_the_hybrids_as_percent_of_its_mean": 7}, "atoms_in_HSE06": {"orbital_that_takes_the_carrier": "By Löwdin's projections at x = 0.5 and one k-point, which can make like atoms differ, it has 21% on Cd2 (mostly s), 15% on Cd3 (mostly s), 15% on Cd1 (mostly p), 7% on Cd5 (mostly s) and 5% on Te2 (mostly p), and 3% on the half of the atoms that is furthest from the defect.", "bonds_and_near_distances_that_change_most_Å_from_+1_to_0": ["Cd2–Cd5 5.167 → 2.989", "Te1–Cd2 2.858 → 3.620", "Cd1–Cd5 3.631 → 2.939", "Cd1–Cd4 3.568 → 2.876", "Te5–Cd5 2.769 → 3.147", "Te3–Cd4 2.770 → 2.906"], "columns": "atom | place at x = 0, in Å from the defect's middle | move to x = 1, in Å | moments at x = 0 and 1, in μB | Bader charges likewise", "nearest_atoms": ["Cd1 | 0.00 0.00 0.00 | 0.05 -0.36 -0.34 | 0.25 0.00 | 0.03 0.06", "Cd2 | -1.78 1.24 1.81 | 0.90 -0.68 0.43 | 0.19 0.00 | 0.45 0.39", "Cd3 | 1.81 1.24 -1.78 | -0.18 0.08 -0.27 | 0.19 0.00 | 0.45 0.51", "Cd4 | -1.95 -2.27 -1.95 | 0.32 0.32 -0.10 | 0.00 0.00 | 0.58 0.51", "Cd5 | 2.00 -2.28 2.00 | -0.76 0.73 0.08 | 0.00 0.00 | 0.58 0.42", "Te1 | -3.25 2.94 0.05 | 0.27 -0.27 0.14 | 0.03 0.00 | -0.62 -0.63", "Te2 | -3.38 -0.38 3.42 | 0.11 -0.01 -0.03 | 0.05 0.00 | -0.61 -0.62", "Te3 | -3.29 -3.61 0.07 | 0.17 0.14 -0.14 | 0.00 0.00 | -0.61 -0.63", "Te4 | -0.03 -3.61 3.33 | -0.01 -0.06 0.10 | 0.00 0.00 | -0.61 -0.62", "Te5 | 3.33 -3.61 -0.03 | -0.31 0.29 0.22 | 0.00 0.00 | -0.61 -0.64"]}, "curves_in_HSE06": {"columns": "x | Q in u½Å | the cell's energy in eV above its own minimum, of Cd_Te(+1) | of Cd_Te(0). Brackets mark a point that the curve leaves out, as one charge's electrons are changing their state there or before it, and a dash one that wasn't obtained.", "points": ["-0.83 | -18.85 | 2.650 | (3.526)", "-0.65 | -14.87 | 1.446 | (2.305)", "-0.48 | -10.86 | 0.672 | (1.495)", "-0.25 | -5.66 | 0.151 | 0.906", "0.00 | 0.00 | 0.000 | 0.650", "0.10 | 2.28 | 0.018 | 0.611", "0.20 | 4.55 | 0.063 | 0.582", "0.30 | 6.83 | 0.125 | 0.548", "0.40 | 9.11 | 0.192 | 0.496", "0.50 | 11.39 | 0.258 | 0.424", "0.60 | 13.66 | 0.320 | 0.332", "0.70 | 15.94 | 0.382 | 0.229", "0.80 | 18.22 | 0.453 | 0.125", "0.90 | 20.50 | 0.545 | 0.039", "1.00 | 22.77 | 0.682 | 0.000", "1.20 | 27.36 | 1.324 | 0.338", "1.25 | 28.57 | (1.682) | 0.635", "1.34 | 30.49 | (2.611) | 1.489", "1.41 | 32.00 | (3.874) | 2.711"]}, "host_crystal": {"primitive_cell_Å": ["3.2787 -3.2787 0.0000", "-3.2787 0.0000 -3.2787", "3.2787 3.2787 0.0000"], "supercell_matrix": [[-3, -6, -3], [-3, 0, 3], [-3, 0, -3]], "nearest_image_Å": 19.7, "means_over_directions_in_r²SCAN": {"optical_permittivity": 7.52, "static_permittivity": 10.7, "mean_longitudinal_optical_phonon_meV": 20}, "masses_of_one_band_and_valley_in_HSE06": {"electron": {"density_of_states": 0.097, "harmonic_mean": 0.097}, "hole": {"density_of_states": 0.79, "harmonic_mean": 0.22}}}, "notes_on_the_results": {"notes_with_values_in_HSE06_unless_they_name_another_method": ["In HSE06, DD-r²SCAN, HISS and r²SCAN an atom moves by over 0.6 Å, so one straight vibration describes the change only roughly."]}, "run_times": ["HSE06 relaxation and search for lower electronic states in our DFT code, 3 runs (216 atoms): 40 to 85 s each on one H100.", "HSE06 in our DFT code: both charges' relaxations, the points of both curves, and the searches for lower electronic states (216 atoms): 676 s on one H100.", "HSE06 relaxation of the perfect supercell, and band edges in the primitive cell, in our DFT code (216 atoms): 21 s on one H100.", "HSE06 electron–phonon couplings with the band edges in our DFT code (216 atoms): 342 s on one H100.", "DD-r²SCAN in our DFT code: both charges' relaxations, the points of both curves, and the searches for lower electronic states (216 atoms): 1,587 s on one H100.", "DD-r²SCAN relaxation of the perfect supercell, and band edges in the primitive cell, in our DFT code (216 atoms): 25 s on one H100.", "HISS in our DFT code: both charges' relaxations, the points of both curves, and the searches for lower electronic states (216 atoms): 622 s on one H100.", "HISS relaxation of the perfect supercell, and band edges in the primitive cell, in our DFT code (216 atoms): 27 s on one H100.", "r²SCAN in our DFT code: both charges' relaxations, the points of both curves, and the searches for lower electronic states (216 atoms): 9,607 s on 32 vCPUs (Intel Xeon 6975P-C).", "r²SCAN relaxation of the perfect supercell, and band edges in the primitive cell, in our DFT code (216 atoms): 107 s on 32 vCPUs (Intel Xeon)."]}